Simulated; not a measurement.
{"formula": "Hg5Tl2Te", "space_group": "Cm", "property": "orbital make-up of the electronic states", "method": {"name": "r²SCAN, with Löwdin's projections of the states", "program": "our DFT code", "known_error": "In our tests on 61 crystals, our DFT code and VASP agreed within 0.05 eV on a centre and 1 point on a share nine times in ten, but another choice of orbitals often changes a share by 10 to 60% of itself, and typically moves a centre by 0.1 eV, or by 0.3 for an early metal's d and 0.7 for a metal's p."}, "notes": ["Our DFT code projects the states on free atoms' orbitals, made orthogonal by Löwdin's method, and our own script averages over energy, so counts and shares are approximate.", "A shell's centre is the mean energy of the middle 80% of its filled states, over all its element's atoms, and its marks are the means around their 10% and 90% points. Its count includes its share of the bonds, so a formally empty shell has one too.", "Energies are from the Fermi level, and states are counted down to −17 eV. A shell may have gaps between its marks, so its centre is a mean and needn't be a level. Weight in a distant band can pull a mark far out, and the centre too.", "Densities of states are of both spins, and are converged to about 5%, except beside narrow peaks and in dips. Those at the Fermi level are averaged over about 0.1 eV, so beside a steep edge they take in its tail.", "These states are calculated without spin–orbit coupling, which would split Hg 5d, Te 5p and Tl 6p."], "caution": "Some of these results are doubtful; see the notes after them.", "structure": {"cell": {"a": 13.015, "b": 5.334, "c": 7.063, "beta": 91.42}, "sites": [["Hg", "2a", 0, 0, 0], ["Hg", "2a", 0.0923, 0, 0.6111], ["Hg", "2a", 0.2222, 0, 0.2562], ["Hg", "2a", 0.4822, 0, 0.5008], ["Hg", "2a", 0.6079, 0, 0.1431], ["Tl", "2a", 0.3562, 0, 0.8772], ["Tl", "2a", 0.8491, 0, 0.3874], ["Te", "2a", 0.7256, 0, 0.76]], "relaxed_in": "r²SCAN", "starting_structure": "a calculated one from the Alexandria database"}, "values": {"filled_shells": {"Hg 5d": {"electrons_per_atom": 10.0, "centre_eV": -7.18, "lower_mark_eV": -7.8, "upper_mark_eV": -6.6}, "Tl 6s": {"electrons_per_atom": 1.9, "centre_eV": -5.94, "lower_mark_eV": -8.0, "upper_mark_eV": -2.2}, "Tl 6p": {"electrons_per_atom": 1.6, "centre_eV": -3.52, "lower_mark_eV": null, "upper_mark_eV": -1.1}, "Te 5s": {"electrons_per_atom": 1.8, "centre_eV": -11.08, "lower_mark_eV": -12.2, "upper_mark_eV": -7.5}, "Te 5p": {"electrons_per_atom": 4.6, "centre_eV": -2.38, "lower_mark_eV": -5.9, "upper_mark_eV": -1.0}}, "states_at_the_fermi_level_per_eV_per_atom": 0.063, "mean_states_per_eV_per_atom_in_ranges_from_the_fermi_level": {"−1.5 to 0 eV": 0.31, "−0.3 to 0 eV": 0.062, "0 to 0.3 eV": 0.098, "0 to 1.5 eV": 0.46}, "shares_at_the_fermi_level_percent": {"Tl 6p": 38, "Te 5p": 6, "Tl 6s": 5, "Te 5s": 1, "Hg 5d": 1, "the rest": 48}, "states_at_the_fermi_level_per_eV_per_atom_of_its_element": {"Hg 5d": 0.001, "Tl 6s": 0.013, "Tl 6p": 0.096, "Te 5s": 0.006, "Te 5p": 0.032}}, "ground_state": {"method": "r²SCAN", "program": "our DFT code", "energy_above_hull_meV_per_atom": 39, "magnetic_order": "none"}, "notes_on_the_results": {"notes": ["Part of Tl 6p lies far down, among the s bands, which pull its lower mark down to −8.4 eV, so that isn't given as a value.", "Within 1.5 eV of the Fermi level the density of states, per eV and atom and averaged over about 0.1 eV, is highest (0.64) at +0.60 eV. Within 1.5 eV of the Fermi level it is lowest (0.048) at −0.05 eV.", "The rest of the states lies in shells that aren't named, such as most elements' outer s, or in no orbital, as between the atoms. At the Fermi level it is so large that the named shells are a poor description. Most metals' empty p shells aren't projected on, so their neighbours' counts and shares take in part of that weight."]}, "run_times": {"this_property": ["Our DFT code, r²SCAN single point with density of states (8 atoms, 245 k-points, 1,690-point k-mesh for the density of states): 79 s on 16 vCPUs (Intel Xeon)."]}}